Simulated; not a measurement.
{"formula": "ZnInGaO4", "space_group": "R3m", "property": "point defect", "of": {"defect": "Ag on Zn's site"}, "method": {"name": "HSE06 supercell at one k-point, with the atoms relaxed from where r²SCAN left them after a search in PBEsol, and corrected for its size, with r²SCAN's changes of energy in a larger supercell of 175 atoms", "program": "VASP 6.6.1, with our DFT code for the band gap and the permittivities, and pydefect 0.10.1 for the correction", "known_error": "Only two deep acceptors' levels were checked, which were 0.06 and 0.13 eV deeper than measured; those tests had no larger supercell and no relaxation in the hybrid. This method failed a later check on impurities of many sorts, though it would have passed without the cases in Ge. It missed 11 of 52 measured levels, and we allowed at most a fifth. With each missed one put at a band edge, it was off by 17% of the gap on average, and a guess of mid-gap by 24%. That leaves out 54 more, which it hadn't settled or hadn't been run for. Of the 33 in hosts other than Ge it missed 2, and was off by 9%, against that guess's 24%."}, "notes": ["Charges from +3 to −3 were calculated, in a supercell of 63 atoms whose images lie 9.9 Å apart. There, at one mean-value k-point, away from Γ, VASP relaxed 29 defect structures with PBEsol, and then, with r²SCAN, the best at each charge that the defect held. A relaxation stops, often at its first step in the second functional, once it is predicted to gain under 4 meV more in the first or 8 meV in the second, and that gain is counted. One that runs out of steps may have up to 50 meV left. The size correction (after Kumagai and Oba) uses a static permittivity of 9.4 to 13.0 by axis.", "Each charge's spin was chosen at a k-point that splits degenerate levels, and in PBEsol unless another came close there, so a higher one may be the true one. Only the nearest neighbours are listed, so longer bonds may be left out.", "The remaining notes are on the crystal's structure and ground state.", "The gap of an oxide of Zn, Cd, In or tetravalent Sn in r²SCAN is often half the real one."], "caution": "Some of these results are doubtful; see the notes after them.", "values": {"host_band_gap_eV": 3.03, "stable_charges": [2, 1, 0, -1], "transition_levels": [{"charges": "+2/+1", "above_valence_band_eV": 0.01, "below_conduction_band_eV": 3.02}, {"charges": "+1/0", "above_valence_band_eV": 0.98, "below_conduction_band_eV": 2.05}, {"charges": "0/-1", "above_valence_band_eV": 2.13, "below_conduction_band_eV": 0.9}], "capture_of_a_carrier": {"charge_before": 1, "captures": "electron", "zero_phonon_line_eV": 2.05, "relaxation_energy_eV": 0.95, "mean_phonon_energy_meV": 68, "huang_rhys_factor": 13.9, "classical_barrier_to_nonradiative_capture_eV": 0.32, "emission_peak_if_radiative_eV": 1.1, "emission_width_at_300_K_eV": 0.64}}, "structure": {"cell": {"a": 3.311, "c": 25.764}, "sites": [["Zn", "3a", 0, 0, 0], ["In", "3a", 0, 0, 0.2157], ["Ga", "3a", 0, 0, 0.4316], ["O", "3a", 0, 0, 0.0977], ["O", "3a", 0, 0, 0.3553], ["O", "3a", 0, 0, 0.5074], ["O", "3a", 0, 0, 0.9235]], "relaxed_in": "r²SCAN", "starting_structure": "a calculated one from the Materials Project"}, "ground_state": {"method": "r²SCAN", "program": "our DFT code", "energy_above_hull_meV_per_atom": 22, "magnetic_order": "none"}, "notes_on_the_results": {"notes": ["VASP then relaxed the perfect cell and five of the defect's structures in HSE06, on the same lattice. The perfect cell's atoms moved by up to 0.02 Å, which gained 0.02 eV, and the defect's structures were given the same moves beforehand. The valence-band top is the perfect cell's highest level, moved by r²SCAN's step from its k-point to the true top. The gap of 3.03 eV is HSE06's by our DFT code on r²SCAN's structure, plus the 0.02 eV by which relaxing widened it at the cell's k-point.", "With r²SCAN, VASP also relaxed the states that are stable or nearly so in a larger supercell, of 175 atoms whose images lie 12.8 Å apart, and corrected them likewise. That changed their energies by −0.03 eV at +1, −0.02 eV at 0 and −0.05 eV at −1. HSE06 wasn't run in that cell, and its energies at those charges are given the same changes.", "As the Fermi level rises through the gap, the defect's charge goes from +2 to +1, then 0, then −1. (+2/+1) lies 0.01 eV above the valence-band top and 3.02 eV below the conduction-band bottom. (+1/0) lies 0.98 eV above the valence-band top and 2.05 eV below the conduction-band bottom. (0/−1) lies 2.13 eV above the valence-band top and 0.90 eV below the conduction-band bottom.", "Counting from the valence-band top, the study from r²SCAN's energies, in HSE06's gap of 3.01 eV on r²SCAN's structure, has (+1/0) at 1.33 eV; (0/−1) at 2.38 eV.", "At a charge of −1, it has 5 O at 2.14 to 2.61 Å, where Zn had 5 O at 1.98 to 2.53 Å. At a charge of 0, with one unpaired electron and 49% of the atoms' spin on one Ag, it has 5 O at 2.07 to 2.23 Å, where Zn had 4 O at 1.99 Å. At a charge of +1, it has 5 O at 1.98 to 2.16 Å, where Zn had 4 O at 1.99 Å. At a charge of +2, with one unpaired electron and 59% of the atoms' spin on two O, it has 5 O at 1.98 to 2.15 Å, where Zn had 4 O at 1.99 Å.", "The defect's own relaxation in HSE06 gained 0.11 eV at +3, 0.10 eV at +2, 0.04 eV at +1, 0.02 eV at 0 and 0.01 eV at −1.", "At a charge of +1 the defect can capture an electron from the conduction-band bottom, which frees 2.05 eV. The atoms then move, by 1.6 amu^½ Å in mass-weighted distance, and give 0.95 eV to phonons, so the emission peaks at 1.10 eV. Of that relaxation, 0.32 eV is the correction for the cell's size, mostly for the ions' polarisation beyond it. The motion and its forces are only those within the cell. By the forces that set off that motion, the phonons' mean energy is 68 meV, and so the Huang–Rhys factor is 14. That makes the band 0.60 eV wide at half its height in the cold, and 0.64 eV at 300 K. The two states' parabolas cross 0.32 eV up, which is the classical barrier to capture without light. Any error in HSE06's gap passes into these energies. Stiff modes rule the phonons' mean energy, so the Huang–Rhys factor is a lower bound. This isn't the light of a transition within Ag's own d or f shells, which wasn't calculated. In our one test, HSE06 put the emission of C in GaN 0.6 eV too low.", "Where Ag has a partly filled d or f shell, its levels are less sure, since its starting structures and spins come from semilocal functionals, and a hybrid too can misplace such a shell. That near the valence-band top, and at so high a charge, (+2/+1) may not lie in the gap at all, given the error of the correction for the cell's size.", "In the study in r²SCAN, the last hole at a charge of +2 is bound hardly more deeply, if at all, than one that traps itself in the perfect crystal, which gains perhaps 0.25 eV with its self-interaction avoided. So it may belong or pass to the host, and that charge may not be stable. HSE06 often makes so wide a gap too narrow, by a few tenths of an eV or, in the widest, by over 2 eV, so levels may lie further from one edge or both than is given, and one just inside the true gap may be missed.", "The functionals r²SCAN and HSE06 agree that this defect can turn positive (a donor level) or negative (an acceptor level), but not on its charges: in r²SCAN it is stable at a charge of +1, 0 and −1; in HSE06 at +2, +1, 0 and −1. A level counts here however deep it is, and needn't dope the crystal. Of the levels that can be compared, (+1/0) differs most: r²SCAN and HSE06 put it 44% and 32% of the way up their gaps, and differ by 12% of the gap. These results aren't independent: the hybrid starts from r²SCAN's structures and spins and tries no other charge, and r²SCAN takes HSE06's band edges. The defect wasn't calculated in DD-RSH-CAM.", "Across a series of dopants on Zn's site in this crystal, r²SCAN, HSE06 and DD-RSH-CAM mostly agree on the trend of the levels that all three give as values. Among 15 dopants, 74 pairs of those levels have the same charges and lie at least 5% of the gap apart in some functional, and all three put 62 of these pairs in the same order. That leaves out any level that one of them doesn't settle, on which they may agree less. On whether a dopant can turn positive, negative, both or neither anywhere in the gap, they agree for 13 of the 15 whose stable charges all three give."]}, "run_times": {"this_property": ["Our DFT code, r²SCAN single point (7 atoms, 121 k-points): 4 s on 4 vCPUs (AMD EPYC).", "Our DFT code, HSE06 single point with band energies (7 atoms, 121 k-points, bands at 3 k-points): 31 s on 16 vCPUs (AMD EPYC).", "Our DFT code, r²SCAN single point with band energies (7 atoms, 432 k-points, bands at 4 k-points): 5 s on 4 vCPUs (AMD EPYC).", "Our DFT code, r²SCAN DFPT Γ-point phonons, permittivity and Born charges with their ground state (7 atoms, 256 k-points, further k-points of its own for the field's response): 15 s on 16 vCPUs (AMD EPYC).", "pydefect, finite-size charge corrections, 39 runs: 2 to 3 s each on 4 vCPUs, summing to 84 s.", "Its runs, timed or not, include those on the perfect crystal, and the semilocal search for the defect's structures."]}}